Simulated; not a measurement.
{"series": "Zn on Ge's site in different crystals, at a charge of −2, as a scatterer of heat", "what_changes": "the host, in order of its own conductivity", "about": "These values are gathered from the members' own records, and the series may have further members that aren't given here. A pair of members is compared in the methods that have both. The methods disagree on it if two put it in opposite orders, each by more than any stated margin, and it's otherwise too close to tell if one is within that margin. Signs are counted likewise. A percentage is null where the mean size is within the margin. Agreement between methods doesn't show that they're right.", "quantities": [{"quantity": "the thermal resistivity that 1e20 defects per cm³ add at 300 K, in m K/kW", "methods_and_checks": ["Each value is from VASP's force constants in that method, our T-matrix for one defect, and phono3py's Boltzmann equation, with our own sum over the three lowest branches. HSE06 and PBEsol take part of their force constants from r²SCAN, so the three aren't independent. Scattering by free carriers is left out, and for dopants that give them the measured added resistivity is typically four times r²SCAN's. For other impurities r²SCAN's is typically off by a factor of 1.6, either way. Both missed our pass mark of 1.5. Defects nearly always lower the conductivity, so the tally of signs says little here."], "members": [{"member": "Ge", "r²SCAN": 5.21, "HSE06": 5.58, "PBEsol": 6.68}, {"member": "ordered SiGe", "r²SCAN": 3.3, "HSE06": 3.97, "PBEsol": 4.06}], "agreement": {"all methods": {"on_each_member's_sign": {"agree": 2, "disagree": 0}, "on_each_pair's_order": {"agree": 1, "disagree": 0}}, "HSE06 against r²SCAN": {"on_each_member's_sign": {"agree": 2, "disagree": 0}, "on_each_pair's_order": {"agree": 1, "disagree": 0}, "mean_difference": 0.52, "mean_absolute_difference_as_percent_of_the_mean_size": 12.2, "mean_absolute_difference_in_changes_between_members_as_percent_of_their_mean_size": 15.7}, "PBEsol against r²SCAN": {"on_each_member's_sign": {"agree": 2, "disagree": 0}, "on_each_pair's_order": {"agree": 1, "disagree": 0}, "mean_difference": 1.11, "mean_absolute_difference_as_percent_of_the_mean_size": 26.2, "mean_absolute_difference_in_changes_between_members_as_percent_of_their_mean_size": 37.2}}}, {"quantity": "the fall in the conductivity, as a mean over directions, at 300 K with 1e20 defects per cm³, in per cent", "methods_and_checks": ["Each value is from VASP's force constants in that method, our T-matrix for one defect, and phono3py's Boltzmann equation, with our own sum over the three lowest branches. HSE06 and PBEsol take part of their force constants from r²SCAN, so the three aren't independent. Scattering by free carriers is left out, and for dopants that give them the measured added resistivity is typically four times r²SCAN's. For other impurities r²SCAN's is typically off by a factor of 1.6, either way. Both missed our pass mark of 1.5. Defects nearly always lower the conductivity, so the tally of signs says little here."], "members": [{"member": "Ge", "r²SCAN": 23.2, "HSE06": 26.2, "PBEsol": 24.4}, {"member": "ordered SiGe", "r²SCAN": 29.7, "HSE06": 34.6, "PBEsol": 30.4}], "agreement": {"margin": 1.0, "all methods": {"on_each_member's_sign": {"agree": 2, "disagree": 0}, "on_each_pair's_order": {"agree": 1, "disagree": 0}}, "HSE06 against r²SCAN": {"on_each_member's_sign": {"agree": 2, "disagree": 0}, "on_each_pair's_order": {"agree": 1, "disagree": 0}, "mean_difference": 3.95, "mean_absolute_difference_as_percent_of_the_mean_size": 14.9, "mean_absolute_difference_in_changes_between_members_as_percent_of_their_mean_size": 29.2}, "PBEsol against r²SCAN": {"on_each_member's_sign": {"agree": 2, "disagree": 0}, "on_each_pair's_order": {"agree": 1, "disagree": 0}, "mean_difference": 0.95, "mean_absolute_difference_as_percent_of_the_mean_size": 3.6, "mean_absolute_difference_in_changes_between_members_as_percent_of_their_mean_size": 7.7}}}, {"quantity": "the guest's mean stiffness against being moved alone, as a change in per cent from that of the atom that it replaces", "methods_and_checks": ["Each value is from VASP's force constants in that method, our T-matrix for one defect, and phono3py's Boltzmann equation, with our own sum over the three lowest branches. HSE06 and PBEsol take part of their force constants from r²SCAN, so the three aren't independent. Scattering by free carriers is left out, and for dopants that give them the measured added resistivity is typically four times r²SCAN's. For other impurities r²SCAN's is typically off by a factor of 1.6, either way. Both missed our pass mark of 1.5."], "members": [{"member": "Ge", "r²SCAN": -25.0, "HSE06": -28.0, "PBEsol": -22.0}, {"member": "ordered SiGe", "r²SCAN": -25.0, "HSE06": -28.0, "PBEsol": -22.0}], "agreement": {"margin": 2.0, "all methods": {"on_each_member's_sign": {"agree": 2, "disagree": 0}, "on_each_pair's_order": {"agree": 0, "disagree": 0, "too_close_to_tell": 1}}, "HSE06 against r²SCAN": {"on_each_member's_sign": {"agree": 2, "disagree": 0}, "on_each_pair's_order": {"agree": 0, "disagree": 0, "too_close_to_tell": 1}, "mean_difference": -3.0, "mean_absolute_difference_as_percent_of_the_mean_size": 12.0, "mean_absolute_difference_in_changes_between_members_as_percent_of_their_mean_size": null}, "PBEsol against r²SCAN": {"on_each_member's_sign": {"agree": 2, "disagree": 0}, "on_each_pair's_order": {"agree": 0, "disagree": 0, "too_close_to_tell": 1}, "mean_difference": 3.0, "mean_absolute_difference_as_percent_of_the_mean_size": 12.0, "mean_absolute_difference_in_changes_between_members_as_percent_of_their_mean_size": null}}}]}